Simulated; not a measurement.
{"material": "Lu on AlGaAs₂(001)", "family": "semiconductors under one contact", "design": {"semiconductor": "AlGaAs2", "face": "(001)", "contact": "Lu"}, "name": "Lu on AlGaAs₂(001)", "semiconductor": "AlGaAs2", "semiconductor_face": "(001)", "contact": "Lu", "contact_structure": "hcp", "contact_space_group": "P6_3/mmc", "spin": "none, so any magnetic order is left out", "terminating_element": null, "segregated_element": null, "method": "Periodic cells of alternating semiconductor and contact, each with two interfaces and its own orientation of the contact, which takes the strain. The learned potential PET-MAD chose each cell's endings and arrangement. Our DFT code then relaxed all but the semiconductor's middle in r²SCAN (PAW, 480 eV). A barrier joins r²SCAN's Fermi level to the bulk's HSE06 band edges through the electrostatic potential in that middle, with spin–orbit coupling in the valence edge. It and the interface energy are means of the cell's two interfaces. The interface energy is against the bulk semiconductor and the strained contact, whose strain energy is the learned potential's, at the chemical potentials given, which are in the middle of any range that is left free, and against the pure element for any added atoms. That with no reservoir has each cell at the potentials that favour it least, of those that the two crystals allow with the difference between the two mixed elements held as given. A relaxation has settled once its forces are under 0.12 eV/Å and the next step promises under 0.03 eV, or once they are under 0.35 eV/Å and two steps have gained under 0.03 eV.", "check_against_measurements": {"summary": "The calculated electron barriers were compared with 84 published values, for cleanly laid metals and a few silicides on 16 semiconductors, and their difference between two semiconductors under one contact was 0.42 eV off (root mean square), or 0.38 eV without two partly finished cases. Diamond, SiC, GaN and ZnO were then set aside, as their barriers had been 0.6 to 1.2 eV off in separate checks of changing the contact, and on the other eleven it was 0.30 eV off, against 0.58 eV for predicting none, with barriers that were 0.16 eV too low on average, and nearly 0.4 eV on ZnS, ZnTe and CdTe. The difference between two contacts on one III–V crystal was worse than predicting none, and so was that between two nitrides or other such compounds on Si or Ge. On Ge, counting a later comparison, six of the seven contacts that were calculated under 0.35 eV measure 0.49 to 0.60. The ordered alloys, InAs, GaSb, AlSb, AlP, BP, BAs, BeTe, CdSe, the polar faces of CdS, compound contacts on any of these but Si and Ge, hole barriers, interface energies and the effect of changing the face are unchecked.", "properties": {"electron barrier": {"bar": "missed, with an error in a change of 0.42 eV, against a bar of 0.40 and 1.50 for predicting no change, once two partly finished cases are counted", "least_change_taken_as_resolved": "0.45 eV"}}, "failed": {"a barrier's change between two contacts on one III–V crystal": "an error in a change of 0.22 eV, against a bar of 0.40 and 0.17 for predicting no change", "a barrier's change between two nitrides or other such compounds on Si or Ge": "an error in a change of 0.36 eV, against a bar of 0.40 and 0.26 for predicting no change"}}, "known_limit": "Where our DFT code holds a lanthanide's 4f shell in the core, it uses pslibrary's PAW files with an added f projector. That projector was set by agreement with VASP, so a repeat in VASP isn't wholly independent.", "notes": ["arsenic's chemical potential is against its layers as r²SCAN relaxed them, which lie much further apart than in grey arsenic", "the 4f electrons of Lu are held in the core, as for a trivalent atom", "every interface is clean and at 0 K; the search lets the outer 3 to 4 Å of each crystal mix, which for a reactive metal can take up most or all of the contact, as that may be only 11 Å thick", "the search is short and can miss the lowest arrangement, and the barriers have no image lowering or band bending", "the k-mesh is shifted to leave out the zone's centre, so states at a band's very edge aren't sampled; a negative barrier means that the Fermi level lies in the band, and its size is rough", "VASP supplied the band edges' small steps from the k-mesh to the true extrema, and the spin–orbit shift", "the two mixed elements' chemical potentials differ as the energies of formation of AlAs and GaAs do, or as nearly as the contact allows", "AlGaAs₂ is an ordered crystal, which stands for the alloy with equal parts", "a parent compound's calculated gap is 0.2 to 0.4 eV too narrow, so this crystal's is probably narrower than the real alloy's"], "caution": "Some of these results are doubtful; see the notes after them.", "electron_barrier_eV": 0.35, "hole_barrier_eV": 1.38, "hse06_band_gap_eV": 1.74, "interface_energy_J_per_m2": -2.49, "interface_energy_with_no_reservoir_J_per_m2": -2.22, "values_are": "means over the cells", "cells_without_a_result": 0, "barrier_standard_error_eV": 0.19, "barrier_standard_error_is": "from the difference between a cell's two interfaces", "chemical_potentials_against_the_elements_eV": {"Al": -0.79, "Ga": -0.45, "As": -0.45, "Lu": 0.0}, "cells": [{"contact_face": "(10-10)", "contact_strains_percent": [3.8, -3.2], "area_angstrom2": 96.7, "formula": "Al23As54Ga24Lu52", "electron_barrier_eV": 0.4, "hole_barrier_eV": 1.34, "interface_energy_J_per_m2": -2.62, "rough_electron_barriers_at_the_semiconductors_upper_and_lower_faces_from_the_field_in_its_middle_eV": [0.04, 0.77], "depth_of_the_deepest_atom_whose_bonding_differs_from_the_bulks_angstrom": 5.5, "k_mesh": [6, 2, 1], "largest_force_eV_per_angstrom": 0.253, "relaxation_settled": false, "thickest_mixed_layer_angstrom": 6.6, "contact_atoms": 52, "contact_atoms_over_3.6_angstrom_from_the_semiconductors": 9, "structure_from_the_learned_potential": {"lattice_angstrom": [[4.015, 4.015, 0.0], [-12.044, 12.044, 0.0], [3.523, -6.62, 37.564]], "species": ["Lu", "Lu", "Lu", "Lu", "Lu", "As", "Lu", "Lu", "Lu", "Al", "As", "As", "As", "Lu", "As", "Lu", "As", "Lu", "Lu", "Lu", "Al", "Al", "Al", "Lu", "Lu", "Lu", "As", "As", "As", "As", "As", "As", "Al", "Ga", "Ga", "Ga", "Ga", "Ga", "Ga", "As", "As", "As", "As", "As", "As", "Al", "Al", "Al", "Al", "Al", "Al", "As", "As", "As", "As", "As", "As", "Ga", "Ga", "Ga", "Ga", "Ga", "Ga", "As", "As", "As", "As", "As", "As", "Al", "Al", "Al", "Al", "Al", "Al", "As", "As", "As", "As", "As", "As", "Ga", "Ga", "Ga", "Ga", "Ga", "Ga", "As", "As", "As", "As", "As", "As", "Al", "Al", "Al", "Al", "Al", "Al", "As", "As", "As", "As", "As", "As", "Lu", "Lu", "Lu", "Ga", "Lu", "Lu", "Lu", "Lu", "Ga", "Lu", "Ga", "Ga", "As", "Lu", "Lu", "Ga", "Ga", "Lu", "As", "Lu", "Lu", "Lu", "Lu", "As", "Lu", "As", "As", "As", "Lu", "Lu", "Lu", "Lu", "Lu", "Lu", "Lu", "Lu", "Lu", "Lu", "Lu", "Lu", "Lu", "Lu", "Lu", "Lu", "Lu", "Lu", "Lu", "Lu"], "cartesian_positions_angstrom": [[1.95, 5.508, -14.993], [-3.085, 10.321, -14.73], [-7.63, 15.564, -14.684], [-0.476, 7.766, -14.636], [-5.542, 13.061, -14.519], [0.596, 2.608, -14.464], [-3.979, 7.068, -14.126], [-6.198, 9.637, -14.17], [-1.173, 4.65, -13.122], [1.988, 3.579, -12.611], [1.238, 6.316, -12.408], [-10.039, 11.368, -12.206], [-6.134, 7.37, -12.265], [0.085, 1.391, -11.94], [-2.254, 7.277, -12.081], [-8.059, 13.443, -11.79], [-5.958, 11.546, -12.001], [-7.963, 9.543, -11.4], [-4.199, 4.898, -11.287], [-4.147, 9.4, -11.375], [-1.63, 3.321, -10.356], [-1.619, 5.94, -10.074], [-5.864, 6.759, -9.785], [1.369, 3.967, -9.723], [-10.2, 11.763, -9.436], [-6.179, 11.966, -9.245], [-0.234, 1.515, -9.096], [-8.314, 13.899, -8.907], [0.377, 6.686, -8.993], [-8.271, 9.977, -8.51], [-3.726, 6.086, -8.598], [-3.925, 10.155, -8.473], [-6.049, 9.103, -9.062], [-0.158, 4.05, -7.381], [-3.914, 8.041, -7.135], [-8.204, 15.957, -7.154], [-3.924, 4.142, -7.072], [-8.159, 12.14, -7.034], [-3.959, 12.062, -6.921], [-6.079, 12.041, -5.686], [-10.16, 12.035, -5.704], [-1.942, 8.043, -5.695], [-5.922, 8.042, -5.655], [1.877, 3.992, -5.739], [-1.956, 4.021, -5.67], [-6.022, 10.037, -4.256], [-10.037, 10.037, -4.256], [-2.007, 6.022, -4.256], [-6.022, 6.022, -4.256], [2.007, 2.007, -4.256], [-2.007, 2.007, -4.256], [-4.015, 10.037, -2.844], [-8.029, 10.037, -2.844], [0.0, 6.022, -2.844], [-4.015, 6.022, -2.844], [-8.029, 14.051, -2.844], [0.0, 2.007, -2.844], [-8.029, 8.029, -1.422], [-8.029, 12.044, -1.422], [-4.015, 4.015, -1.422], [-4.015, 8.029, -1.422], [0.0, 0.0, -1.422], [0.0, 4.015, -1.422], [-6.022, 12.044, 0.0], [-10.037, 12.044, 0.0], [-2.007, 8.029, 0.0], [-6.022, 8.029, 0.0], [2.007, 4.015, 0.0], [-2.007, 4.015, 0.0], [-6.022, 10.037, 1.411], [-10.037, 10.037, 1.411], [-2.007, 6.022, 1.411], [-6.022, 6.022, 1.411], [2.007, 2.007, 1.411], [-2.007, 2.007, 1.411], [-4.015, 10.037, 2.822], [-8.029, 10.037, 2.822], [0.0, 6.022, 2.822], [-4.015, 6.022, 2.822], [-8.029, 14.051, 2.822], [0.0, 2.007, 2.822], [-8.029, 8.029, 4.245], [-8.029, 12.044, 4.245], [-4.015, 4.015, 4.245], [-4.015, 8.029, 4.245], [0.0, 0.0, 4.245], [0.0, 4.015, 4.245], [-6.011, 12.068, 5.621], [-10.03, 12.163, 5.772], [-2.025, 8.009, 5.669], [-6.015, 8.066, 5.681], [2.004, 3.984, 5.59], [-2.015, 3.824, 5.794], [-2.028, 10.043, 6.994], [-1.972, 5.952, 6.966], [-9.934, 10.045, 6.976], [-6.066, 10.117, 7.02], [2.065, 2.264, 7.266], [2.007, 5.588, 7.366], [-8.009, 9.98, 8.568], [-7.807, 13.932, 8.681], [-4.075, 10.049, 8.648], [-4.039, 5.998, 8.662], [-0.122, 5.996, 8.735], [0.087, 2.071, 8.8], [-2.062, 3.957, 9.235], [-2.068, 8.026, 9.237], [-6.039, 7.999, 9.275], [2.631, 3.963, 9.385], [-9.852, 12.001, 9.36], [-6.053, 11.9, 9.78], [-7.96, 14.298, 11.614], [0.052, 1.943, 11.752], [1.963, 4.075, 11.776], [-3.984, 10.054, 11.776], [-6.669, 8.769, 11.795], [-2.104, 8.072, 11.866], [-2.045, 3.972, 11.901], [-0.118, 6.05, 11.957], [-4.072, 6.023, 11.939], [-9.66, 11.962, 12.07], [-9.195, 9.381, 12.119], [-7.035, 11.202, 13.238], [-8.782, 13.366, 14.176], [2.083, 4.076, 14.488], [-2.078, 8.167, 14.524], [-6.422, 7.894, 14.548], [-2.168, 4.0, 14.638], [-4.586, 10.101, 14.587], [-10.595, 11.116, 14.739], [-0.08, 5.942, 15.017], [-4.093, 6.168, 15.006], [-8.498, 9.562, 15.582], [-4.273, 8.701, 16.994], [-6.507, 11.346, 16.549], [-9.223, 13.633, 16.889], [0.248, 3.852, 17.225], [-2.035, 6.217, 17.211], [-7.48, 8.084, 17.844], [-9.912, 10.441, 17.898], [-0.356, 0.589, 17.711], [-2.901, 3.005, 17.873], [-5.216, 5.582, 17.789], [-5.476, 10.076, 19.613], [-7.866, 12.325, 19.697], [1.72, 2.555, 19.973], [-0.832, 5.112, 20.119], [-3.15, 7.657, 19.937], [-8.787, 9.22, 20.747], [-11.101, 11.39, 20.828], [-1.548, 1.805, 20.612], [-4.074, 4.463, 20.807], [-6.324, 6.996, 20.82]]}, "structure_relaxed_in_r2scan": {"lattice_angstrom": [[4.015, 4.015, 0.0], [-12.044, 12.044, 0.0], [3.607, -6.481, 37.838]], "species": ["Lu", "Lu", "Lu", "Lu", "Lu", "As", "Lu", "Lu", "Lu", "Al", "As", "As", "As", "Lu", "As", "Lu", "As", "Lu", "Lu", "Lu", "Al", "Al", "Al", "Lu", "Lu", "Lu", "As", "As", "As", "As", "As", "As", "Al", "Ga", "Ga", "Ga", "Ga", "Ga", "Ga", "As", "As", "As", "As", "As", "As", "Al", "Al", "Al", "Al", "Al", "Al", "As", "As", "As", "As", "As", "As", "Ga", "Ga", "Ga", "Ga", "Ga", "Ga", "As", "As", "As", "As", "As", "As", "Al", "Al", "Al", "Al", "Al", "Al", "As", "As", "As", "As", "As", "As", "Ga", "Ga", "Ga", "Ga", "Ga", "Ga", "As", "As", "As", "As", "As", "As", "Al", "Al", "Al", "Al", "Al", "Al", "As", "As", "As", "As", "As", "As", "Lu", "Lu", "Lu", "Ga", "Lu", "Lu", "Lu", "Lu", "Ga", "Lu", "Ga", "Ga", "As", "Lu", "Lu", "Ga", "Ga", "Lu", "As", "Lu", "Lu", "Lu", "Lu", "As", "Lu", "As", "As", "As", "Lu", "Lu", "Lu", "Lu", "Lu", "Lu", "Lu", "Lu", "Lu", "Lu", "Lu", "Lu", "Lu", "Lu", "Lu", "Lu", "Lu", "Lu", "Lu", "Lu"], "cartesian_positions_angstrom": [[1.936, 5.624, -15.099], [-3.185, 10.387, -14.766], [-7.683, 15.687, -14.862], [-0.514, 7.877, -14.686], [-5.606, 13.108, -14.683], [0.611, 2.689, -14.562], [-3.986, 7.126, -14.111], [-6.283, 9.54, -14.314], [-1.182, 4.774, -13.254], [1.914, 3.694, -12.701], [1.225, 6.537, -12.566], [-10.238, 11.095, -12.429], [-6.161, 7.246, -12.318], [0.061, 1.486, -12.058], [-2.343, 7.202, -11.985], [-8.273, 13.115, -12.337], [-6.126, 11.332, -12.111], [-8.068, 9.274, -11.554], [-4.255, 4.806, -11.27], [-4.279, 9.287, -11.354], [-1.735, 3.287, -10.349], [-1.75, 5.914, -9.957], [-6.08, 6.537, -9.764], [1.404, 3.742, -9.669], [-10.616, 11.452, -9.642], [-6.475, 11.796, -9.353], [-0.357, 1.47, -9.286], [-8.733, 13.577, -9.638], [0.33, 6.527, -8.994], [-8.562, 9.802, -8.753], [-3.835, 6.083, -8.559], [-4.255, 10.095, -8.493], [-6.324, 8.882, -9.086], [-0.081, 3.955, -7.266], [-3.989, 8.053, -7.099], [-8.064, 15.71, -7.149], [-3.943, 4.072, -7.12], [-8.2, 12.212, -7.174], [-4.027, 12.066, -6.954], [-6.074, 12.039, -5.642], [-10.084, 12.08, -5.627], [-1.965, 8.04, -5.702], [-5.976, 8.02, -5.63], [1.974, 4.006, -5.693], [-1.979, 4.02, -5.664], [-6.022, 10.037, -4.256], [-10.037, 10.037, -4.256], [-2.007, 6.022, -4.256], [-6.022, 6.022, -4.256], [2.007, 2.007, -4.256], [-2.007, 2.007, -4.256], [-4.015, 10.037, -2.844], [-8.029, 10.037, -2.844], [0.0, 6.022, -2.844], [-4.015, 6.022, -2.844], [-8.029, 14.051, -2.844], [0.0, 2.007, -2.844], [-8.029, 8.029, -1.422], [-8.029, 12.044, -1.422], [-4.015, 4.015, -1.422], [-4.015, 8.029, -1.422], [0.0, 0.0, -1.422], [0.0, 4.015, -1.422], [-6.022, 12.044, 0.0], [-10.037, 12.044, 0.0], [-2.007, 8.029, 0.0], [-6.022, 8.029, 0.0], [2.007, 4.015, 0.0], [-2.007, 4.015, 0.0], [-6.022, 10.037, 1.411], [-10.037, 10.037, 1.411], [-2.007, 6.022, 1.411], [-6.022, 6.022, 1.411], [2.007, 2.007, 1.411], [-2.007, 2.007, 1.411], [-4.015, 10.037, 2.822], [-8.029, 10.037, 2.822], [0.0, 6.022, 2.822], [-4.015, 6.022, 2.822], [-8.029, 14.051, 2.822], [0.0, 2.007, 2.822], [-8.029, 8.029, 4.245], [-8.029, 12.044, 4.245], [-4.015, 4.015, 4.245], [-4.015, 8.029, 4.245], [0.0, 0.0, 4.245], [0.0, 4.015, 4.245], [-6.017, 11.997, 5.546], [-10.052, 12.098, 5.775], [-2.029, 8.017, 5.663], [-6.017, 8.07, 5.673], [2.012, 3.977, 5.572], [-2.018, 3.804, 5.797], [-2.054, 10.046, 6.972], [-2.028, 5.944, 6.925], [-10.064, 9.911, 6.927], [-6.078, 10.128, 7.028], [2.048, 2.236, 7.234], [1.98, 5.317, 7.557], [-8.099, 9.845, 8.38], [-7.887, 13.818, 8.665], [-4.199, 10.012, 8.722], [-4.082, 5.98, 8.666], [-0.177, 5.98, 8.75], [0.066, 1.981, 8.822], [-2.091, 3.907, 9.148], [-2.147, 8.025, 9.183], [-6.173, 7.942, 9.247], [2.126, 3.722, 9.543], [-10.061, 11.925, 9.136], [-6.668, 11.44, 10.085], [-7.986, 14.134, 11.737], [-0.011, 1.853, 11.706], [1.942, 3.914, 11.918], [-3.971, 10.098, 11.79], [-6.538, 8.671, 11.855], [-2.108, 8.044, 11.836], [-2.065, 3.964, 11.882], [-0.083, 5.994, 11.905], [-4.147, 6.033, 11.868], [-9.46, 11.589, 11.803], [-9.054, 9.067, 11.921], [-7.082, 11.062, 13.358], [-8.121, 13.492, 14.566], [2.198, 4.002, 14.567], [-2.06, 8.138, 14.53], [-6.41, 7.876, 14.659], [-2.156, 3.962, 14.669], [-4.557, 10.105, 14.625], [-10.29, 11.572, 14.69], [-0.081, 5.916, 14.976], [-4.058, 6.151, 14.916], [-8.363, 9.755, 15.696], [-4.218, 8.822, 17.068], [-6.381, 11.589, 16.638], [-9.132, 13.845, 17.107], [0.324, 4.036, 17.287], [-2.011, 6.257, 17.277], [-7.337, 8.264, 17.974], [-9.811, 10.648, 18.041], [-0.286, 0.824, 17.788], [-2.855, 3.12, 17.987], [-5.166, 5.67, 17.702], [-5.33, 10.3, 19.729], [-7.728, 12.547, 19.878], [1.834, 2.832, 20.179], [-0.61, 5.369, 20.268], [-3.002, 7.859, 20.001], [-8.606, 9.368, 20.866], [-10.884, 11.579, 21.112], [-1.357, 2.025, 20.782], [-3.873, 4.68, 20.835], [-6.15, 7.176, 20.96]]}}, {"contact_face": "(10-10)", "contact_strains_percent": [2.1, -1.5], "area_angstrom2": 96.7, "formula": "Al23As55Ga24Lu45", "electron_barrier_eV": 0.31, "hole_barrier_eV": 1.43, "interface_energy_J_per_m2": -2.36, "rough_electron_barriers_at_the_semiconductors_upper_and_lower_faces_from_the_field_in_its_middle_eV": [0.25, 0.37], "k_mesh": [4, 4, 1], "largest_force_eV_per_angstrom": 0.063, "relaxation_settled": true, "thickest_mixed_layer_angstrom": 6.3, "contact_atoms": 45, "contact_atoms_over_3.6_angstrom_from_the_semiconductors": 2, "structure_from_the_learned_potential": {"lattice_angstrom": [[4.015, 8.029, 0.0], [-8.029, 8.029, 0.0], [0.92, 0.923, 35.972]], "species": ["As", "As", "Lu", "Lu", "Lu", "Lu", "Lu", "Lu", "As", "Lu", "As", "Lu", "As", "As", "Lu", "Lu", "Lu", "Lu", "Lu", "Lu", "Al", "Al", "Al", "Al", "Lu", "Al", "As", "As", "As", "As", "As", "As", "Ga", "Ga", "Ga", "Ga", "Ga", "Ga", "As", "As", "As", "As", "As", "As", "Al", "Al", "Al", "Al", "Al", "Al", "As", "As", "As", "As", "As", "As", "Ga", "Ga", "Ga", "Ga", "Ga", "Ga", "As", "As", "As", "As", "As", "As", "Al", "Al", "Al", "Al", "Al", "Al", "As", "As", "As", "As", "As", "As", "Ga", "Ga", "Ga", "Ga", "Ga", "Ga", "As", "As", "As", "As", "As", "As", "Al", "Al", "Al", "Al", "Al", "Al", "As", "As", "As", "As", "As", "As", "Lu", "Lu", "Lu", "Lu", "Lu", "Ga", "Ga", "Ga", "Ga", "Ga", "Ga", "Lu", "As", "Lu", "Lu", "Lu", "Lu", "As", "As", "As", "As", "As", "As", "Lu", "Lu", "Lu", "Lu", "Lu", "Lu", "Lu", "Lu", "Lu", "Lu", "Lu", "Lu", "Lu", "Lu", "Lu", "Lu", "Lu", "Lu", "Lu", "Lu"], "cartesian_positions_angstrom": [[-3.501, 15.178, -15.521], [0.98, 5.796, -15.201], [-2.62, 9.571, -14.717], [0.594, 11.412, -14.723], [-5.972, 9.214, -14.368], [-0.071, 3.525, -14.024], [2.229, 8.113, -14.08], [-4.778, 12.511, -13.967], [-3.989, 7.122, -13.822], [-1.233, 6.67, -13.592], [-1.933, 11.861, -13.26], [-2.708, 14.591, -12.936], [-2.086, 3.383, -12.085], [-5.954, 11.13, -11.778], [-3.979, 8.738, -11.589], [-0.295, 9.608, -11.91], [-4.023, 5.313, -11.617], [-0.217, 1.262, -11.439], [1.763, 6.198, -11.151], [-3.362, 12.108, -10.731], [-1.454, 7.084, -10.625], [-6.049, 6.836, -10.062], [-6.022, 9.641, -9.619], [-1.992, 9.598, -9.648], [-1.888, 4.096, -9.357], [1.621, 8.662, -9.571], [-4.161, 14.158, -8.847], [0.116, 6.109, -8.763], [-3.947, 6.018, -8.759], [0.031, 10.148, -8.433], [-0.174, 1.968, -8.549], [-4.023, 10.1, -8.371], [0.04, 7.976, -7.074], [-3.956, 7.931, -7.115], [-4.087, 4.212, -7.023], [0.058, 4.131, -7.109], [-4.012, 12.281, -7.15], [-4.03, 15.974, -7.099], [-2.06, 12.066, -5.67], [-6.002, 8.001, -5.724], [2.031, 4.037, -5.706], [2.029, 8.01, -5.655], [-2.002, 4.04, -5.706], [-1.976, 8.014, -5.686], [-2.007, 10.037, -4.256], [-6.022, 6.022, -4.256], [-6.022, 10.037, -4.256], [2.007, 6.022, -4.256], [2.007, 10.037, -4.256], [-2.007, 6.022, -4.256], [0.0, 10.037, -2.844], [-4.015, 6.022, -2.844], [-4.015, 10.037, -2.844], [-4.015, 14.051, -2.844], [0.0, 2.007, -2.844], [0.0, 6.022, -2.844], [0.0, 12.044, -1.422], [-4.015, 8.029, -1.422], [-4.015, 12.044, -1.422], [0.0, 0.0, -1.422], [0.0, 4.015, -1.422], [0.0, 8.029, -1.422], [-2.007, 12.044, 0.0], [-6.022, 8.029, 0.0], [2.007, 4.015, 0.0], [2.007, 8.029, 0.0], [-2.007, 4.015, 0.0], [-2.007, 8.029, 0.0], [-2.007, 10.037, 1.411], [-6.022, 6.022, 1.411], [-6.022, 10.037, 1.411], [2.007, 6.022, 1.411], [2.007, 10.037, 1.411], [-2.007, 6.022, 1.411], [0.0, 10.037, 2.822], [-4.015, 6.022, 2.822], [-4.015, 10.037, 2.822], [-4.015, 14.051, 2.822], [0.0, 2.007, 2.822], [0.0, 6.022, 2.822], [0.0, 12.044, 4.245], [-4.015, 8.029, 4.245], [-4.015, 12.044, 4.245], [0.0, 0.0, 4.245], [0.0, 4.015, 4.245], [0.0, 8.029, 4.245], [-2.008, 12.015, 5.705], [-6.018, 8.044, 5.625], [2.018, 3.933, 5.692], [2.003, 8.099, 5.72], [-2.016, 3.999, 5.677], [-2.005, 8.033, 5.714], [1.93, 6.001, 6.954], [-2.046, 14.094, 6.984], [-5.877, 9.937, 7.129], [-2.061, 5.979, 7.058], [-1.979, 10.028, 7.162], [-2.02, 2.103, 7.19], [0.124, 1.902, 8.559], [-4.064, 13.921, 8.449], [-4.139, 6.198, 8.479], [-0.003, 6.001, 8.541], [0.008, 10.048, 8.791], [-3.972, 10.019, 8.846], [1.942, 4.011, 9.542], [2.278, 8.023, 9.557], [-1.929, 12.15, 9.694], [-1.863, 7.915, 9.578], [-5.539, 8.003, 10.45], [-1.023, 4.95, 10.837], [-3.567, 5.546, 10.879], [-0.138, 2.368, 11.099], [-3.847, 14.134, 10.964], [0.31, 7.14, 11.478], [-4.24, 11.641, 11.839], [0.721, 10.641, 11.711], [-2.028, 10.504, 12.402], [1.289, 4.514, 12.821], [3.173, 8.109, 12.828], [-2.402, 7.561, 12.841], [-1.761, 13.45, 12.914], [-5.158, 8.114, 13.281], [-3.158, 4.949, 13.583], [0.056, 6.768, 13.94], [1.091, 9.242, 14.288], [-4.339, 13.275, 14.165], [0.271, 2.513, 14.385], [-3.877, 10.233, 14.68], [-1.15, 4.784, 15.413], [-0.486, 11.231, 15.213], [1.998, 6.664, 15.866], [-6.846, 8.185, 15.498], [-1.497, 1.756, 16.587], [-3.971, 6.669, 15.928], [-6.308, 11.54, 16.555], [-0.943, 8.113, 16.356], [-2.939, 13.141, 16.589], [-2.979, 4.249, 18.097], [-5.123, 8.96, 18.141], [0.156, 5.76, 18.656], [-2.135, 10.544, 18.042], [-4.42, 15.382, 18.602], [0.129, 2.571, 19.313], [-2.5, 7.479, 19.432], [-4.778, 12.204, 19.268], [0.722, 9.15, 19.39], [-5.457, 5.603, 19.654]]}, "structure_relaxed_in_r2scan": {"lattice_angstrom": [[4.015, 8.029, 0.0], [-8.029, 8.029, 0.0], [0.902, 0.887, 36.087]], "species": ["As", "As", "Lu", "Lu", "Lu", "Lu", "Lu", "Lu", "As", "Lu", "As", "Lu", "As", "As", "Lu", "Lu", "Lu", "Lu", "Lu", "Lu", "Al", "Al", "Al", "Al", "Lu", "Al", "As", "As", "As", "As", "As", "As", "Ga", "Ga", "Ga", "Ga", "Ga", "Ga", "As", "As", "As", "As", "As", "As", "Al", "Al", "Al", "Al", "Al", "Al", "As", "As", "As", "As", "As", "As", "Ga", "Ga", "Ga", "Ga", "Ga", "Ga", "As", "As", "As", "As", "As", "As", "Al", "Al", "Al", "Al", "Al", "Al", "As", "As", "As", "As", "As", "As", "Ga", "Ga", "Ga", "Ga", "Ga", "Ga", "As", "As", "As", "As", "As", "As", "Al", "Al", "Al", "Al", "Al", "Al", "As", "As", "As", "As", "As", "As", "Lu", "Lu", "Lu", "Lu", "Lu", "Ga", "Ga", "Ga", "Ga", "Ga", "Ga", "Lu", "As", "Lu", "Lu", "Lu", "Lu", "As", "As", "As", "As", "As", "As", "Lu", "Lu", "Lu", "Lu", "Lu", "Lu", "Lu", "Lu", "Lu", "Lu", "Lu", "Lu", "Lu", "Lu", "Lu", "Lu", "Lu", "Lu", "Lu", "Lu"], "cartesian_positions_angstrom": [[-3.513, 15.157, -15.519], [0.998, 5.801, -15.356], [-2.592, 9.595, -14.681], [0.57, 11.371, -14.722], [-5.988, 9.266, -14.356], [-0.049, 3.617, -13.965], [2.194, 8.045, -14.049], [-4.788, 12.543, -13.976], [-4.011, 7.223, -13.8], [-1.217, 6.71, -13.552], [-1.93, 11.938, -13.291], [-2.71, 14.607, -12.95], [-2.094, 3.461, -12.013], [-5.948, 11.088, -11.79], [-3.888, 8.764, -11.53], [-0.306, 9.612, -11.98], [-4.008, 5.412, -11.589], [-0.256, 1.359, -11.445], [1.85, 6.18, -11.091], [-3.347, 12.173, -10.749], [-1.391, 7.173, -10.599], [-6.066, 6.956, -10.102], [-6.04, 9.669, -9.626], [-1.919, 9.714, -9.642], [-1.943, 4.113, -9.263], [1.523, 8.673, -9.708], [-4.139, 14.154, -8.836], [0.118, 6.116, -8.763], [-4.052, 5.987, -8.75], [0.065, 10.119, -8.338], [-0.187, 1.987, -8.55], [-4.006, 10.062, -8.39], [0.019, 7.945, -7.062], [-3.988, 7.896, -7.129], [-4.079, 4.206, -6.977], [0.069, 4.109, -7.1], [-3.995, 12.263, -7.172], [-4.045, 15.99, -7.132], [-2.064, 12.054, -5.636], [-6.026, 8.003, -5.709], [2.047, 4.03, -5.689], [2.021, 8.009, -5.654], [-1.986, 4.032, -5.658], [-2.003, 8.012, -5.675], [-2.007, 10.037, -4.256], [-6.022, 6.022, -4.256], [-6.022, 10.037, -4.256], [2.007, 6.022, -4.256], [2.007, 10.037, -4.256], [-2.007, 6.022, -4.256], [0.0, 10.037, -2.844], [-4.015, 6.022, -2.844], [-4.015, 10.037, -2.844], [-4.015, 14.051, -2.844], [0.0, 2.007, -2.844], [0.0, 6.022, -2.844], [0.0, 12.044, -1.422], [-4.015, 8.029, -1.422], [-4.015, 12.044, -1.422], [0.0, 0.0, -1.422], [0.0, 4.015, -1.422], [0.0, 8.029, -1.422], [-2.007, 12.044, 0.0], [-6.022, 8.029, 0.0], [2.007, 4.015, 0.0], [2.007, 8.029, 0.0], [-2.007, 4.015, 0.0], [-2.007, 8.029, 0.0], [-2.007, 10.037, 1.411], [-6.022, 6.022, 1.411], [-6.022, 10.037, 1.411], [2.007, 6.022, 1.411], [2.007, 10.037, 1.411], [-2.007, 6.022, 1.411], [0.0, 10.037, 2.822], [-4.015, 6.022, 2.822], [-4.015, 10.037, 2.822], [-4.015, 14.051, 2.822], [0.0, 2.007, 2.822], [0.0, 6.022, 2.822], [0.0, 12.044, 4.245], [-4.015, 8.029, 4.245], [-4.015, 12.044, 4.245], [0.0, 0.0, 4.245], [0.0, 4.015, 4.245], [0.0, 8.029, 4.245], [-2.008, 12.016, 5.686], [-6.017, 8.048, 5.603], [2.013, 3.937, 5.677], [1.998, 8.107, 5.688], [-2.02, 4.028, 5.655], [-2.008, 8.045, 5.682], [1.952, 6.014, 6.946], [-2.022, 14.101, 6.98], [-5.887, 9.926, 7.138], [-2.051, 6.009, 7.061], [-1.987, 10.025, 7.16], [-2.018, 2.121, 7.164], [0.09, 1.903, 8.498], [-4.049, 13.941, 8.404], [-4.122, 6.226, 8.439], [0.024, 6.035, 8.519], [0.014, 10.076, 8.754], [-3.961, 10.036, 8.827], [1.963, 4.027, 9.496], [2.25, 8.016, 9.55], [-1.888, 12.164, 9.684], [-1.821, 7.943, 9.624], [-5.485, 7.971, 10.496], [-0.951, 5.016, 10.852], [-3.526, 5.585, 10.873], [-0.122, 2.344, 11.0], [-3.854, 14.154, 10.919], [0.338, 7.328, 11.584], [-4.197, 11.689, 11.824], [0.773, 10.682, 11.743], [-2.017, 10.479, 12.308], [1.297, 4.48, 12.744], [3.188, 8.156, 12.798], [-2.383, 7.529, 12.862], [-1.724, 13.431, 12.888], [-5.148, 8.09, 13.288], [-3.153, 4.926, 13.588], [0.024, 6.659, 13.939], [1.148, 9.296, 14.323], [-4.305, 13.359, 14.062], [0.392, 2.472, 14.406], [-3.907, 10.237, 14.598], [-1.134, 4.693, 15.38], [-0.45, 11.25, 15.287], [2.003, 6.623, 15.775], [-6.833, 8.098, 15.488], [-1.482, 1.72, 16.635], [-3.967, 6.662, 15.916], [-6.358, 11.474, 16.656], [-0.908, 8.083, 16.365], [-3.001, 13.095, 16.577], [-2.92, 4.278, 18.163], [-5.13, 8.883, 18.218], [0.223, 5.742, 18.622], [-2.133, 10.498, 18.126], [-4.413, 15.367, 18.578], [0.156, 2.524, 19.459], [-2.463, 7.447, 19.606], [-4.798, 12.184, 19.351], [0.735, 9.128, 19.459], [-5.476, 5.541, 19.678]]}}], "notes_on_the_results": {"notes": ["in cells 1 and 2 the two interfaces together are rich in the semiconductor's anions, as the search could choose among a face's endings and add atoms; a real contact with fewer to draw on could have another barrier", "the relaxation of cell 1 stopped before it had settled, so those values aren't a fully relaxed interface's", "at electron barriers under 0.18 eV the Fermi level is inside r²SCAN's own conduction band, whose electrons may hold the barrier up", "in all of its cells the two crystals have mixed, so the interface isn't abrupt: the barrier there is that of the mixed layer found, and not of the contact's own crystal and face, and the interface energy includes the heat of that reaction, as far as this thin cell and short search let it go", "the search could add or remove atoms at the chemical potentials given, as if from a reservoir, and the interface energy includes what that gained; had the two crystals been their only source, with pure elements left over or the alloy's proportions shifted, the same cells would give −2.22 J/m², or less if those elements reacted in turn", "along (001) this ordered alloy is a stack of pure planes, and the search tried only three of each face's four endings, so which parent compound's layer meets the contact, and a surplus of up to a plane, may come from that limit or from only a slight preference"]}, "run_times": ["structure search with the learned potential PET-MAD, 3 runs (74 to 153 atoms): 418 to 685 s each on 16 vCPUs (AMD EPYC).", "r²SCAN relaxation in our DFT code, 2 runs (147 to 153 atoms): 2,364 to 4,470 s each on 16 vCPUs (AMD EPYC, Intel Xeon).", "r²SCAN single point in our DFT code, 2 runs (147 to 153 atoms): 358 to 1,019 s each on 60 vCPUs (AMD EPYC, Intel Xeon)."]}